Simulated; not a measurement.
{"series": "Core levels after a step on hydroxylated anatase TiO₂(001), with 4.7 terminal OH per nm²: MCl₄ binds at O–H and loses Cl as HCl", "what_changes": "the central atom M", "about": "These values are gathered from the members' own records, and the series may have further members that aren't given here. A pair of members is compared in the methods that have both. The methods disagree on it if two put it in opposite orders, each by more than any stated margin, and it's otherwise too close to tell if one is within that margin. Signs are counted likewise. A percentage is null where the mean size is within the margin. Agreement between methods doesn't show that they're right.", "quantities": [{"quantity": "Cl 2p3/2 binding energy from the clean face's vacuum level, in eV", "methods_and_checks": ["Plane-wave PAW DFT in VASP 6.6.1, as the difference of total energies with and without a core hole, corrected on a surface for the hole's periodic images. Each functional takes the same structure, which r²SCAN+rVV10 in our DFT code relaxed, mostly from a learned potential's proposal. Each element's binding energies are tied to one measured line, so the functionals' agreement on their size shows little, and it's their changes between members that test them. The runs have a frozen core, and on our test molecules r²SCAN's 2p shifts of Al, Si, P and S were on average 6 to 7% larger than all-electron PySCF's, by up to 0.6 eV, and some metals' were off by as large a share or more. A small shift whose initial- and final-state parts nearly cancel can be off by a larger one. A member with unlike atoms of an element gives the sort that its note names. Unless the quantity names an element, that atom can be of another element from one member to the next, as the one that binds comes first. Outside metals each face has its own zero, its vacuum level, so a change of binding energy between faces includes that of their potentials, and spectra wouldn't show it as it stands. Members can differ in their site and coverage, and their own records have the known errors."], "members": [{"member": "Hf", "note": "2p3/2 of Cl in Cl3Hf, bonded to Hf; the mean of 2 at 203.80 and 1 at 204.54 in r²SCAN; its sort is unchecked against measurements", "r²SCAN": 204.05, "HSE06": 204.09, "PBEsol": 204.06}, {"member": "Si", "note": "2p3/2 of Cl in Cl3Si, bonded to Si; its sort is unchecked against measurements", "r²SCAN": 205.58, "HSE06": 205.61, "PBEsol": 205.54}, {"member": "Ti", "note": "2p3/2 of Cl in Cl3Ti, bonded to Ti, and to Ti of the surface; its own record has a doubt; its sort is unchecked against measurements", "r²SCAN": 203.98, "HSE06": 204.1, "PBEsol": 203.95}, {"member": "Zr", "note": "2p3/2 of Cl in Cl3Zr, bonded to Zr; its sort is unchecked against measurements", "r²SCAN": 204.12, "HSE06": 204.18, "PBEsol": 204.15}], "agreement": {"margin": 0.1, "all methods": {"on_each_member's_sign": {"agree": 4, "disagree": 0}, "on_each_pair's_order": {"agree": 3, "disagree": 0, "too_close_to_tell": 3}}, "HSE06 against r²SCAN": {"on_each_member's_sign": {"agree": 4, "disagree": 0}, "on_each_pair's_order": {"agree": 3, "disagree": 0, "too_close_to_tell": 3}, "mean_difference": 0.0625, "mean_absolute_difference_as_percent_of_the_mean_size": 0.0, "mean_absolute_difference_in_changes_between_members_as_percent_of_their_mean_size": 6.0}, "PBEsol against r²SCAN": {"on_each_member's_sign": {"agree": 4, "disagree": 0}, "on_each_pair's_order": {"agree": 4, "disagree": 0, "too_close_to_tell": 2}, "mean_difference": -0.0075, "mean_absolute_difference_as_percent_of_the_mean_size": 0.0, "mean_absolute_difference_in_changes_between_members_as_percent_of_their_mean_size": 5.1}}}, {"quantity": "shift from the substrate's own line, of a surface atom that the species has changed, in eV", "methods_and_checks": ["Plane-wave PAW DFT in VASP 6.6.1, as the difference of total energies with and without a core hole, corrected on a surface for the hole's periodic images. Each functional takes the same structure, which r²SCAN+rVV10 in our DFT code relaxed, mostly from a learned potential's proposal. Each element's binding energies are tied to one measured line, so the functionals' agreement on their size shows little, and it's their changes between members that test them. The runs have a frozen core, and on our test molecules r²SCAN's 2p shifts of Al, Si, P and S were on average 6 to 7% larger than all-electron PySCF's, by up to 0.6 eV, and some metals' were off by as large a share or more. A small shift whose initial- and final-state parts nearly cancel can be off by a larger one. A member with unlike atoms of an element gives the sort that its note names. Unless the quantity names an element, that atom can be of another element from one member to the next, as the one that binds comes first. Outside metals each face has its own zero, its vacuum level, so a change of binding energy between faces includes that of their potentials, and spectra wouldn't show it as it stands. Members can differ in their site and coverage, and their own records have the known errors."], "members": [{"member": "Hf", "note": "1s of surface O bonded to Ti, and to Hf of the species; its sort is unchecked against measurements", "r²SCAN": 0.02, "HSE06": -0.06, "PBEsol": 0.05}, {"member": "Si", "note": "1s of surface O bonded to Ti, and to Si of the species; its sort is unchecked against measurements", "r²SCAN": 1.23, "HSE06": 1.17, "PBEsol": 1.22}, {"member": "Ti", "note": "2p3/2 of surface Ti bonded to 5 O, and to Cl of the species; its own record has a doubt; its sort is unchecked against measurements. Its energy was slow to settle, probably as electrons drifted into a level that the hole pulls down, so every functional's value may include some or all of that transfer.", "HSE06": 0.0, "PBEsol": 0.02}, {"member": "Zr", "note": "1s of surface O bonded to Ti, and to Zr of the species; its sort is unchecked against measurements", "r²SCAN": 0.11, "PBEsol": 0.12}]}]}